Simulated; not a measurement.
{"formula": "ZrPdGe", "space_group": "Pnma", "property": "phonon-limited electrical resistivity", "method": {"name": "An attempt at harmonic phonons and their coupling to the electrons by linear response in r²SCAN, without spin–orbit coupling, and then at the Boltzmann equation, whose result our own script scales to the converged plasma energy", "program": "dft", "known_error": "In our tests it gave 0.35 to 1.6 times the measured resistivities of 37 compounds, and typically 0.85 times. Those runs had passed the checks that this one failed."}, "notes": ["The DFT code relaxed the crystal again in r²SCAN, where its volume is the same. Linear response gave its harmonic phonons and their coupling to the electrons, on a mesh that stands for a supercell 11 Å wide. The electrons' smearing of 0.4 eV, with which the phonons were calculated, can hide a weak charge-density wave. For the sums over the Fermi surface, the phonons and their coupling were interpolated onto a much denser mesh."], "caution": "Some of these results are doubtful; see the notes after them.", "structure": {"cell": {"a": 6.707, "b": 3.963, "c": 7.736}, "sites": [["Zr", "4c", 0.0299, 0.25, 0.1849], ["Pd", "4c", 0.1412, 0.25, 0.5614], ["Ge", "4c", 0.2521, 0.25, 0.8773]], "relaxed_in": "r²SCAN", "starting_structure": "a calculated one from the Materials Project"}, "values": {"resistivity_300K_microohm_cm": null}, "ground_state": {"method": "r²SCAN", "program": "dft", "energy_above_hull_meV_per_atom": 0, "magnetic_order": "none"}, "notes_on_the_results": {"notes": ["No value is given. It is a semimetal or a poor metal, with a plasma energy of 0.9 eV in r²SCAN, whose few carriers depend too much on the functional and the mesh.", "The run's numbers follow all the same. They may be far off.", "By the Boltzmann equation, phonons give a perfect crystal 65.3 μΩ cm at 300 K, as the inverse of its mean conductivity. It is 75.8 along a, 49.3 along b and 80.1 along c.", "Carriers, in r²SCAN: a plasma energy of 0.92 eV, 0.05 states per eV per atom at the Fermi level, and a root mean square speed of 0.33 × 10⁶ m/s. The plasma energy is a root mean square over directions. It is 0.832 along a, 1.09 along b and 0.804 along c.", "Scattering: λ = 0.05, and λ_tr = 0.05 with each collision counted by how much it turns the current. Half of λ_tr comes from phonons under 18.2 meV. The lifetime, by Drude's formula, is 89.1 fs.", "In μΩ cm, the resistivity is 1207 λ_tr over the square of the plasma energy in eV, times 0.95 for how fully 300 K excites the phonons, and times 1.00 for the rest: the current favours the states that scatter least, and the bands change within kT of the Fermi level. With only the temperature and the phonons' excitation changed, as in Ziman's formula, it rises by 0.367% per K at 300 K, and falls to 9.33 μΩ cm at 77 K, where that formula errs high. Half of the resistivity at 77 K comes from phonons under 17.2 meV.", "The mean free path, weighted by the current, is 32.1 nm. A square wire 8 nm wide along b, the best of three directions at right angles, would have 182 μΩ cm, if its walls scatter every electron diffusely. Wires in other directions may differ: in our two tests on cubic metals, they gave up to 7% more in NiAl, and about twice as much in ReO₃.", "By Drude's formula, the resistivity is scaled from the plasma energy on the Fermi surface's mesh to the converged one. The mean free path isn't scaled, and its change with the mesh isn't given. With an eighth of the points on the mesh for the Fermi surface, the resistivity comes out 13% lower, and changes by up to 17% along single directions, and the wire's differs by 7%. That is usually mostly the coarser mesh's own error, and no error bar. The full mesh's density of states is within 3% of the converged one. The phonons' own mesh wasn't refined. At q = (0, 0, 0.5), q = (0, 0.5, 0.5), q = (0.5, 0, 0.5) and q = (0.5, 0.5, 0.5) in the reciprocal axes of the cell that is given, where a distortion would double the primitive cell, the phonons are merely interpolated, so an instability there could be missed."]}, "run_times": {"this_property": ["r²SCAN single point, 2 runs (12 atoms): 5 s (54 k-points) and 32 s (450 k-points) on 4 vCPUs (Intel Xeon 6975P-C).", "r²SCAN relaxation (12 atoms, 200 k-points, 3 steps): 19 s on 4 vCPUs (Intel Xeon 6975P-C).", "r²SCAN DFPT electron–phonon coupling with its ground state, Boltzmann resistivity and Eliashberg equations (12 atoms, 216 k-points, 8-point q-mesh, 4,096-point fine k- and q-mesh): 81 min on 60 vCPUs (Intel Xeon).", "Together these used 81 vCPU-hours."]}}